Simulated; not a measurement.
{"formula": "Sr3Fe2SnO9", "space_group": "P-3m1", "property": "orbital make-up of the electronic states", "method": {"name": "r²SCAN+U (U = 2.5 eV on Fe), with Löwdin's projections of the states", "program": "our DFT code", "known_error": "In our tests on eleven compounds of Cr to Ni, VASP's U, which acts on other orbitals than our DFT code's, gave the d states 1 to 9 points more of the valence edge, in one made the lowest empty state another band's, and moved the d states' centre up by up to 0.4 eV and the anion's p down by up to 0.6 in the five where those were compared, while another choice of orbitals often changes a share by 10 to 60% of itself."}, "notes": ["Our DFT code projects the states on free atoms' orbitals, made orthogonal by Löwdin's method, and our own script averages over energy, so counts and shares are approximate.", "A shell's centre is the mean energy of the middle 80% of its filled states, over all its element's atoms, and its marks are the means around their 10% and 90% points. Its count includes its share of the bonds, so a formally empty shell has one too.", "What a shell has below the lowest energy that is counted, as in the 2s bands of N, O and F, is left out, so its count can be short.", "Energies are from the Fermi level, and states are counted down to −12 eV, or −17 for Sn 5s. A shell may have gaps between its marks, so its centre is a mean and needn't be a level. Weight in a distant band can pull a mark far out, and the centre too.", "The U lowers the filled states of the shell that it acts on and raises the empty ones, so these figures depend on its size.", "Densities of states are of both spins, and are converged to about 5%, except beside narrow peaks and in dips. Those at the Fermi level are averaged over about 0.1 eV, so beside a steep edge they take in its tail.", "The rest of the states lies in shells that aren't named, such as most elements' outer s, or in no orbital, as between the atoms. Most metals' empty p shells aren't projected on, so their neighbours' counts and shares take in part of that weight.", "The empty d shell of Sr is projected on for the shares, and not for the counts.", "The d shell of Sr is wide enough to take in part of the neighbours' states, so its weight at the Fermi level can be too high.", "These states are calculated without spin–orbit coupling, which would split Sn 5p.", "The remaining notes are on the crystal's structure and ground state.", "r²SCAN+U can choose the wrong magnetic order, or give one to a crystal that really has none."], "caution": "The crystal's structure or ground state is in some doubt; see the notes after the results.", "values": {"filled_shells": {"Fe 3d": {"electrons_per_atom": 5.6, "centre_eV": -5.85, "lower_mark_eV": -7.1, "upper_mark_eV": -2.2}, "Sn 5s": {"electrons_per_atom": 0.5, "centre_eV": -7.19, "lower_mark_eV": -8.0, "upper_mark_eV": -3.9}, "Sn 5p": {"electrons_per_atom": 0.9, "centre_eV": -4.31, "lower_mark_eV": -6.2, "upper_mark_eV": -1.6}, "O 2p": {"electrons_per_atom": 5.1, "centre_eV": -2.33, "lower_mark_eV": -5.4, "upper_mark_eV": -0.7}}, "states_at_the_fermi_level_per_eV_per_atom": 0.096, "mean_states_per_eV_per_atom_in_ranges_from_the_fermi_level": {"−1.5 to 0 eV": 0.78, "−0.3 to 0 eV": 0.29, "0 to 0.3 eV": 0.06, "0 to 1.5 eV": 0.081}, "shares_at_the_fermi_level_percent": {"O 2p": 80, "Fe 3d": 15, "Sn 5p": 1, "the rest": 4}, "states_at_the_fermi_level_per_eV_per_atom_of_its_element": {"Sr 4d": 0.002, "Fe 3d": 0.1, "Sn 5s": 0.004, "Sn 5p": 0.009, "O 2p": 0.13}}, "structure": {"cell": {"a": 5.551, "c": 6.795}, "sites": [["Sr", "1a", 0, 0, 0], ["Sr", "2d", "1/3", "2/3", 0.3262], ["Fe", "2d", "1/3", "2/3", 0.837], ["Sn", "1b", 0, 0, 0.5], ["O", "3e", 0.5, 0, 0], ["O", "6i", 0.1706, 0.8294, 0.6744]], "relaxed_in": "r²SCAN+U (U = 2.5 eV on Fe)", "starting_structure": "a calculated one from the Alexandria database"}, "ground_state": {"method": "r²SCAN+U", "program": "our DFT code", "energy_above_hull_meV_per_atom": 38, "magnetic_order": "ferromagnetic"}, "notes_on_the_results": {"notes": ["Within 1.5 eV of the Fermi level the density of states, per eV and atom and averaged over about 0.1 eV, is highest (1.19) at −1.25 eV. It stays above half of that from −2.33 to −0.53 eV, which reaches beyond those 1.5 eV. Within 1.5 eV of the Fermi level it is lowest (0.059) at +0.20 eV.", "The remaining notes are on the crystal's structure and ground state.", "The Fe ions lie on a symmetry axis and, by a rough count from the net moment, may have their d level partly filled, and no run started from a Jahn–Teller distortion that alternates from ion to ion. So r²SCAN+U could have missed a gap that needs such a distortion, or an order of the orbitals or charges.", "The electrons with a U may settle in several states, and this is the lowest that a search found in this cell.", "The crystal comes out as a metal with its U, which suits insulators: a U favours moments, and an order of charges or orbitals that would open a gap can be missed."]}, "run_times": {"this_property": ["Our DFT code, r²SCAN+U single point with density of states, 2 runs (15 atoms, 384 k-points, 1,960-point k-mesh for the density of states, spin-polarised): 57 to 88 s each on 16 vCPUs (AMD EPYC).", "Of these, the runs added for the analysis of the shells (methods run: r²SCAN+U) used 23 vCPU-minutes.", "Of these, the runs added for the analysis of the Fermi level (methods run: r²SCAN+U) used 15 vCPU-minutes.", "A calculation may also rest on runs that weren't added for it."]}}